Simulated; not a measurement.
{"material": "P-62m Pd₂Si(10-10) on Fm-3m TiN(100)", "family": "joints between two conductors", "design": {"substrate": "TiN", "film": "Pd2Si", "fit": 1}, "method": "One abrupt interface between two stoichiometric slabs in vacuum, at 0 K, with the film strained to the substrate. Indices are on the axes of each space group's standard setting. Each crystal was relaxed beforehand in r²SCAN+rVV10 in VASP. The learned potential PET-MAD ranked its faces and endings, and with D3 chose the arrangement, and but for magnetic metals and some other magnets set the film's thinning and inner displacements and each slab's far face, which DFT holds as they are. r²SCAN+rVV10 in our DFT code (PAW, 480 eV, dipole correction) relaxed up to 6 Å on each side of the interface, and the same atoms of each slab alone, for up to three pairs of endings. The values are those of the pair whose joined cell has the lowest energy in that DFT, once their unlike far faces are allowed for. The joined cells have the same atoms, and what one far face costs more than another is taken from single points of the same method, on slabs as wide as one repeat of the ending, which have those far faces, as the potential relaxed them, under the same top.", "check_against_measurements": {"summary": "The works were compared with published values for 30 pairs. The 6 pairs of solid elements, whose values rest on estimated surface energies, were 0.27 J/m² off (root mean square), but the 24 of a metal on a carbide, nitride or boride, mostly measured as liquid drops and then raised by 28% (the median by which the solid metals' calculated surface energies exceed their liquids' measured surface tensions), were 1.3 J/m² too high on average, and their differences hardly beat predicting none (1.15 against 1.26 J/m²). The work functions of 41 faces, nearly all of elements, were 0.31 eV off, and 0.11 eV too low on average. Works between other compounds, and the distance, are unchecked. About a fifth of the library was added after this comparison: most of its magnets, ordered alloys and semimetals, every crystal of over 24 atoms, and those with Pr, Nd or a noble gas.", "properties": {"work of separation": {"bar": "missed, with an error in a change of 1.18 J/m², against a bar of 0.45 and 1.44 for predicting no change", "least_change_taken_as_resolved": "1.45 J/m²"}, "contact potential": {"bar": "missed, with an error in a change of 0.41 eV, against a bar of 0.30 and 0.82 for predicting no change", "least_change_taken_as_resolved": "0.45 eV"}}}, "warnings": ["Nothing tests how far the two crystals would react in time, or whether this interface could be grown. Other faces, endings or oxygen contents can give very different values."], "caution": "Some of these results are doubtful; see the notes after them.", "substrate": {"formula": "TiN", "space_group": "Fm-3m", "lattice_lengths_A": [4.233, 4.233, 4.233], "face": "(100)", "cells_in_the_ending": 1, "outer_planes_before_relaxing": "TiN, TiN at 2.1 Å", "on_the_relaxed_bare_face": "each element's outermost atom lies at a depth of 0.0 Å for N and 0.2 Å for Ti", "bare_work_function_eV": 2.86}, "film": {"formula": "Pd2Si", "space_group": "P-62m", "lattice_lengths_A": [6.466, 6.466, 3.492], "face": "(10-10)", "cells_in_the_ending": 1, "outer_planes_before_relaxing": "Pd, Si at 0.3 Å, Pd at 0.7 Å, Pd₂Si at 2.2 Å", "on_the_relaxed_bare_face": "each element's outermost atom lies at a depth of 0.0 Å for Pd and 0.3 Å for Si", "note": "The lattice lengths are the unstrained crystal's, and the bare levels the strained film's.", "bare_work_function_eV": 4.77}, "fit": "2 cells of Pd₂Si(10-10) on 5 of TiN(100), with [0001] along [01-3], in 44.8 Å² and 114 atoms; the film is strained by +3.5% and −4.2% in the plane and +0.8% along its normal", "values": {"work_of_separation_J_per_m2": 1.74, "shortest_distance_across_A": 2.25, "contact_potential_eV": 1.91}, "standard_errors": {"work_of_separation_J_per_m2": 0.01, "contact_potential_eV": 0.02, "shortest_distance_across_A": 0.2}, "definitions": {"work_of_separation_J_per_m2": "The energy to part the interface into two relaxed slabs, with the film still strained.", "shortest_distance_across_A": "The shortest distance between an atom of the substrate and one of the film.", "contact_potential_eV": "The film's work function less the substrate's, on the bare faces that join.", "standard_errors": "Rough allowances for tied endings, a field in a slab, charge in r²SCAN's bands or a semimetal's gap on the k-mesh. They aren't statistical, and leave out the method's own error."}, "search": ["the learned potential PET-MAD, with D3's dispersion, relaxed 30 placings of 3 pairs of endings, and has a work of separation of 1.83 J/m² for this one", "TiN ends, before relaxing and in one cell of its face, in TiN, TiN at 2.1 Å", "Pd₂Si ends, before relaxing and in one cell of its face, in Pd, Si at 0.3 Å, Pd at 0.7 Å, Pd₂Si at 2.2 Å"], "other_endings": null, "bonding": "shortest distance across 2.25 Å (Pd–N, the film's atom first); contacts within 1.17 times their covalent radii and 0.7 Å of both atoms' shortest: Pd–N 4.5 per nm² at 2.25–2.29 Å, Pd–Ti 17.9 per nm² at 2.74–3.31 Å, Si–Ti 6.7 per nm² at 2.74–3.14 Å", "structure": {"cell_A": [[2.993, 5.986, 0.0], [-5.986, 2.993, 0.0], [0.0, 0.0, 43.2]], "symbols": "Ti N Ti N Ti N Ti N Ti N Ti N Ti N Ti N Ti N Ti N Ti N Ti N Ti N Ti N Ti N Ti N Ti N Ti N Ti N Ti N Ti N Ti N Ti N Ti N Ti N Ti N Ti N Ti N Ti N Ti N Pd Si Pd Pd Pd Si Pd Si Pd Pd Si Pd Pd Pd Si Pd Si Pd Pd Si Pd Pd Pd Si Pd Si Pd Pd Si Pd Pd Pd Si Pd Si Pd Pd Si Pd Pd Pd Si Pd Si Pd Pd Si Pd Pd Pd Si Pd Si Pd", "substrate_atoms": 60, "positions_from_the_learned_potential_A": [[-1.5, 4.49, 7.66], [-2.99, 2.99, 7.48], [-3.0, 2.99, 9.66], [-1.5, 4.49, 9.64], [-1.5, 4.49, 11.74], [-2.99, 2.99, 11.77], [-3.0, 2.99, 13.89], [-1.5, 4.49, 13.85], [-1.5, 4.49, 15.97], [-2.99, 2.99, 16.0], [-2.99, 2.98, 18.06], [-1.5, 4.51, 18.09], [-1.5, 7.48, 7.66], [-2.99, 5.99, 7.48], [-3.0, 5.98, 9.66], [-1.5, 7.48, 9.64], [-1.5, 7.48, 11.74], [-2.99, 5.98, 11.77], [-2.99, 5.99, 13.89], [-1.5, 7.48, 13.84], [-1.5, 7.49, 15.96], [-2.99, 5.98, 16.0], [-2.96, 5.95, 18.03], [-1.49, 7.47, 18.08], [-4.49, 4.49, 7.66], [-5.98, 2.99, 7.48], [2.99, 5.98, 9.66], [-4.49, 4.49, 9.64], [-4.49, 4.49, 11.74], [-2.99, 8.98, 11.77], [-0.0, 0.0, 13.89], [-4.49, 4.49, 13.85], [-4.5, 4.49, 15.96], [2.99, 5.98, 16.0], [-2.99, 8.96, 18.05], [-4.49, 4.48, 18.08], [1.5, 4.49, 7.66], [0.0, 2.99, 7.48], [-0.0, 2.99, 9.66], [1.5, 4.49, 9.64], [1.49, 4.49, 11.74], [-0.0, 2.99, 11.77], [-0.0, 2.99, 13.89], [1.49, 4.49, 13.86], [1.5, 4.49, 15.97], [0.0, 3.0, 16.0], [-0.02, 3.0, 18.07], [1.51, 4.49, 18.09], [-1.5, 1.49, 7.66], [0.0, 5.99, 7.48], [-0.0, 5.98, 9.66], [-1.5, 1.49, 9.64], [-1.5, 1.5, 11.74], [-0.0, 5.98, 11.77], [-0.0, 5.99, 13.89], [-1.5, 1.5, 13.85], [-1.49, 1.5, 15.96], [0.0, 5.99, 16.01], [-0.01, 6.01, 18.06], [-1.5, 1.52, 18.04], [0.67, 1.43, 35.72], [1.39, 6.68, 35.42], [-0.79, 7.77, 35.25], [-1.5, 2.52, 33.67], [2.84, 5.96, 33.54], [-3.81, 3.67, 33.76], [-0.78, 7.77, 32.18], [1.38, 6.69, 31.77], [-4.93, 4.23, 31.38], [-2.0, 2.77, 30.26], [-1.6, 8.18, 29.92], [2.21, 6.27, 29.54], [-4.47, 3.99, 28.04], [-0.2, 7.48, 28.04], [-0.85, 2.19, 28.04], [2.21, 6.27, 26.53], [-1.6, 8.17, 26.16], [-2.0, 2.77, 25.82], [-4.86, 4.18, 24.72], [1.34, 6.58, 24.31], [-0.85, 7.65, 23.87], [-1.5, 2.5, 22.67], [2.86, 5.98, 22.49], [-3.77, 3.66, 22.46], [-3.66, 1.93, 20.78], [-1.48, 0.87, 20.7], [-5.08, 4.38, 20.27], [2.17, 4.42, 35.72], [-0.1, 3.69, 35.42], [-2.29, 4.78, 35.25], [-0.0, 5.51, 33.67], [1.34, 2.97, 33.54], [-2.32, 6.67, 33.76], [-2.28, 4.78, 32.18], [-0.11, 3.7, 31.77], [-3.43, 7.22, 31.38], [-0.5, 5.76, 30.26], [-3.09, 5.18, 29.92], [0.71, 3.28, 29.54], [-2.98, 6.98, 28.04], [-1.7, 4.48, 28.04], [0.64, 5.18, 28.04], [0.71, 3.28, 26.53], [-3.09, 5.18, 26.16], [-0.5, 5.76, 25.82], [-3.49, 7.27, 24.68], [-0.08, 3.79, 24.33], [-2.23, 4.9, 23.88], [0.01, 5.52, 22.22], [1.34, 2.95, 22.56], [-2.33, 6.67, 22.16], [-2.32, 4.65, 20.82], [-0.21, 3.48, 20.83], [2.07, 4.42, 20.31]], "relaxed_positions_A": [[-1.5, 4.49, 7.66], [-2.99, 2.99, 7.48], [-3.0, 2.99, 9.66], [-1.5, 4.49, 9.64], [-1.5, 4.49, 11.74], [-2.99, 2.99, 11.77], [-2.99, 3.0, 13.88], [-1.5, 4.49, 13.85], [-1.49, 4.48, 15.97], [-3.0, 3.0, 16.01], [-2.99, 3.0, 18.08], [-1.5, 4.53, 18.09], [-1.5, 7.48, 7.66], [-2.99, 5.99, 7.48], [-3.0, 5.98, 9.66], [-1.5, 7.48, 9.64], [-1.5, 7.48, 11.74], [-2.99, 5.98, 11.77], [-2.99, 5.99, 13.88], [-1.5, 7.49, 13.84], [-1.49, 7.49, 15.96], [-2.99, 5.99, 16.01], [-2.95, 5.97, 18.04], [-1.5, 7.49, 18.06], [-4.49, 4.49, 7.66], [-5.98, 2.99, 7.48], [2.99, 5.98, 9.66], [-4.49, 4.49, 9.64], [-4.49, 4.49, 11.74], [-2.99, 8.98, 11.77], [-0.0, -0.0, 13.88], [-4.49, 4.49, 13.85], [-4.5, 4.5, 15.96], [3.0, 5.99, 16.0], [-3.01, 8.97, 18.04], [-4.49, 4.5, 18.07], [1.5, 4.49, 7.66], [0.0, 2.99, 7.48], [-0.0, 2.99, 9.66], [1.5, 4.49, 9.64], [1.49, 4.49, 11.74], [-0.0, 2.99, 11.77], [0.0, 3.0, 13.88], [1.5, 4.49, 13.85], [1.49, 4.5, 15.96], [-0.0, 3.0, 16.0], [0.01, 3.02, 18.08], [1.51, 4.49, 18.08], [-1.5, 1.49, 7.66], [0.0, 5.99, 7.48], [-0.0, 5.98, 9.66], [-1.5, 1.49, 9.64], [-1.5, 1.5, 11.74], [-0.0, 5.98, 11.77], [-0.01, 5.99, 13.88], [-1.5, 1.5, 13.84], [-1.5, 1.51, 15.96], [0.0, 6.0, 16.02], [-0.01, 6.03, 18.07], [-1.5, 1.52, 18.01], [0.66, 1.39, 35.72], [1.39, 6.64, 35.41], [-0.79, 7.73, 35.24], [-1.51, 2.47, 33.67], [2.83, 5.91, 33.53], [-3.82, 3.63, 33.75], [-0.79, 7.72, 32.18], [1.38, 6.65, 31.76], [-4.93, 4.18, 31.38], [-2.0, 2.72, 30.25], [-1.6, 8.13, 29.91], [2.2, 6.23, 29.54], [-4.48, 3.95, 28.03], [-0.21, 7.43, 28.03], [-0.86, 2.15, 28.03], [2.2, 6.23, 26.53], [-1.6, 8.13, 26.15], [-2.0, 2.72, 25.82], [-4.82, 4.12, 24.71], [1.32, 6.52, 24.3], [-0.86, 7.59, 23.83], [-1.49, 2.45, 22.69], [2.84, 5.92, 22.47], [-3.79, 3.61, 22.47], [-3.62, 1.87, 20.76], [-1.48, 0.83, 20.69], [-5.1, 4.28, 20.27], [2.16, 4.38, 35.72], [-0.11, 3.64, 35.41], [-2.29, 4.74, 35.24], [-0.01, 5.47, 33.67], [1.34, 2.92, 33.53], [-2.32, 6.62, 33.75], [-2.28, 4.73, 32.18], [-0.12, 3.65, 31.76], [-3.43, 7.17, 31.38], [-0.5, 5.71, 30.25], [-3.1, 5.14, 29.91], [0.71, 3.24, 29.54], [-2.98, 6.94, 28.03], [-1.7, 4.44, 28.03], [0.64, 5.14, 28.03], [0.71, 3.24, 26.53], [-3.1, 5.14, 26.15], [-0.51, 5.71, 25.82], [-3.49, 7.22, 24.65], [-0.07, 3.75, 24.32], [-2.22, 4.86, 23.85], [-0.01, 5.45, 22.15], [1.33, 2.91, 22.52], [-2.34, 6.63, 22.1], [-2.35, 4.56, 20.8], [-0.25, 3.39, 20.78], [2.01, 4.41, 20.28]], "largest_force_eV_per_A": 0.026}, "notes_on_the_results": {"warnings": ["The comparison with measurements ranked the pairs of endings by their works of separation less the learned potential's costs of cutting their faces, and wasn't repeated with this ranking.", "Another pair of endings ties with the first in this ranking, so its values could have come first."], "why_null": "Values of other_endings that aren't known to be sound are left out."}, "run_times": ["structure search with the learned potential PET-MAD and D3 (114 atoms): 141 s on 16 vCPUs (Intel Xeon).", "r²SCAN+rVV10 relaxation of a slab in our DFT code, 7 runs (54 to 114 atoms): 51 to 460 s each on 16 vCPUs (AMD EPYC).", "r²SCAN+rVV10 single point of a slab in our DFT code, 7 runs (54 to 114 atoms): 67 to 533 s each on 16 vCPUs (AMD EPYC, Intel Xeon).", "r²SCAN+rVV10 single points of two or three slabs that differ in their far faces, for the ranking, in our DFT code, 2 runs (27 to 36 atoms): 144 to 385 s each on 16 vCPUs (Intel Xeon)."]}